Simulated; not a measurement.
{"formula": "YPS", "space_group": "P4/nmm", "property": "optical response and colour of a metal", "method": {"name": "r²SCAN", "program": "dft", "known_error": "In our tests on 21 metals, its reflectance near 633 nm missed the measured one by 4 percentage points in the median, but by 19 to 28 in copper, TiN and AuAl₂, and in an earlier test by 38 in VN."}, "notes": ["The spectrum is that of independent particles, without local fields or spin–orbit coupling. The free electrons' damping isn't calculated, but taken as 0.1 eV. The transitions between bands are smeared by 0.1 eV, and their lifetimes, which would smooth peaks and dips, are left out.", "The lowest plasmon is taken as the first energy at which ε₁ rises through zero with an ε₂ under 2, or under 5 if that zero is sharp. The strongest peak of energy loss can lie far higher. Over 8 eV ε₁ often grazes zero, so the plasmon can be many eV wide, and another zero could have counted. Its energy hasn't been tested against measurement."], "caution": "The crystal's structure or ground state is in some doubt; see the notes after the results.", "values": {"unscreened_plasma_energy_of_free_electrons_eV": 5.01, "least_unscreened_plasma_energy_over_polarisations_eV": 0.38, "polarisation_of_plasmon_and_onset": "across c", "lowest_plasmon_eV": 18.66, "interband_onset_eV": null, "reflectance_percent": {"450 nm": 22, "550 nm": 44, "633 nm": 55, "650 nm": 56}, "permittivity_at_633_nm": {"ε1": -2.1, "ε2": 5.8}, "dip_in_reflectance": {"wavelength_nm": 450, "reflectance_percent": 22}, "interband_ε2": {"0.5 eV": 1.3, "0.75 eV": 2.5, "1 eV": 1.7, "1.25 eV": 1.2, "1.5 eV": 15, "2 eV": 5.2, "3 eV": 3.9, "5 eV": 10}, "plasmonic_quality_−ε1/ε2_at_633_nm": 0.36, "colour_CIELAB": {"L*": 72, "a*": 3, "b*": 28, "C*": 28}, "sunlight_absorbed_by_an_opaque_piece_percent": 49, "daylight_through_a_10_nm_film_percent": 53, "width_of_hyperbolic_range_eV": 1.0, "absorption_of_a_small_sphere_in_water_um2_per_um3": {"400 to 700 nm": 23, "700 to 1350 nm": 5.4}, "mean_interband_ε2_from_800_to_2500_nm": 3.7}, "structure": {"origin_choice": 2, "cell": {"a": 3.702, "c": 8.498}, "sites": [["Y", "2c", 0.25, 0.25, 0.2808], ["P", "2a", 0.75, 0.25, 0], ["S", "2c", 0.25, 0.25, 0.6259]], "relaxed_in": "r²SCAN", "starting_structure": "a calculated one from the Alexandria database"}, "ground_state": {"method": "r²SCAN", "program": "dft", "energy_above_hull_meV_per_atom": 62, "magnetic_order": "none"}, "notes_on_the_results": {"notes": ["A reflectance is a flat surface's at normal incidence, and the colour is that of its mirror reflection in daylight. They and ε are means over polarisations. The film is free-standing, and the sunlight is AM1.5G. The sphere is far smaller than the wavelength, and a value for a range is a mean over photon energy. The dip is the lowest clear local minimum from 390 to 750 nm, and its place is only rough.", "The crystal is so anisotropic that the film is calculated from the whole tensor of ε, and not from its mean. The film's value is the daylight that passes through flat grains which are much wider than the wavelength, averaged over all their orientations, for unpolarised light that falls face on. A single crystal 10 nm thick would pass 47 to 59%, depending on its orientation. A film whose grains are far smaller than its thickness would pass 53%, by Bruggeman's effective medium. We haven't tested either model of the grains against a measured film, and grains of a size between them can give a value outside both.", "The free electrons' plasma energy is 5.01 eV (6.1 across c and 0.4 along c). The plasmon is given for light polarised across c, where the crystal conducts best. That polarisation's ε₁ first rises through zero at 1.36 eV, but with an ε₂ of 7.7 that is too damped to count as a plasmon. The lowest zero that is sharp, or has little loss, is the plasmon at 18.66 eV.", "Up to 8 eV, the mean ε₂ of the transitions between bands has local peaks of 2.8 at 0.8 eV, 16 at 1.6 eV, 11 at 4.8 eV and 11 at 6.4 eV. For light polarised across c, the ε₂ of the transitions between bands is already over 1 at 0.3 eV, the lowest energy that is looked at, so no onset is given. A clear window, in which it stays under 1 just above the plasmon, is looked for only where the plasmon lies under 5 eV.", "At 633 nm, by axis, ε is −8.1 + 6.7i across c and 9.9 + 4.0i along c. Depending on the polarisation, it reflects 68% across c and 29% along c, a contrast of 39 points.", "Between 0.5 and 5 eV, a small sphere of it in water absorbs with its most prominent peak at 2.36 eV, where its cross-section for each volume is 39 μm² per μm³ and ε is −2.4 + 4.2i for the polarisation that absorbs most. The sphere's plasmon needs ε₁ near −3.5 and a small ε₂.", "From 0.3 eV, the lowest energy that is looked at, to 1.30 eV the crystal is hyperbolic: ε₁ is negative for one polarisation and positive for another, and in both larger in size than ε₂. The loss matters least at 0.63 eV, where ε is −97 + 16i across c and 10 + 0.41i along c. Its upper end is set by the negative ε₁, and just beyond it ε is −4.5 + 4.6i across c. The next widest such range is from 1.72 to 2.11 eV.", "The remaining notes are on the crystal's structure and ground state.", "The crystal lies 62 meV per atom above another structure of this formula, one from the Materials Project in space group Pnma."]}, "run_times": {"this_property": ["r²SCAN single point with independent-particle optics (6 atoms, 294 k-points, 147-point k-mesh for the optics, 68 bands, k·p interpolation between the k-points): 36 s on 4 vCPUs (Intel Xeon)."]}}